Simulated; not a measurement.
{"formula": "TaSi2", "space_group": "P6_222", "property": "vacancy", "of": {"defect": "Ta vacancy", "charge": 0}, "method": {"name": "r²SCAN supercell, relaxed in a fixed cell", "program": "dft", "known_error": "In 25 pure metals the vacancy's energy was 0.3 eV from the measured one on average and up to 1.1 eV off; no alloy or metallic compound was checked, and of magnetic compounds only two oxides, whose O vacancies were 0.3 and 0.9 eV too high."}, "notes": ["It is in a supercell of 72 atoms that repeats every 9.6 Å.", "In the compound the chemical potential of Ta is at most its element's, and wherever it is lower, the vacancy costs less by as much.", "The values leave out spin–orbit coupling."], "values": {"formation_energy_with_its_atom_put_in_its_element_eV": 3.51, "the_same_with_no_atom_moved_eV": 4.09, "element_as": "bcc Ta (space group Im-3m)", "change_of_net_moment_muB": 0.0}, "structure": {"cell": {"a": 4.78, "c": 6.555}, "sites": [["Ta", "3c", 0.5, 0, 0], ["Si", "6i", 0.1583, 0.3166, 0]], "relaxed_in": "r²SCAN", "starting_structure": "a calculated one from the Materials Project"}, "ground_state": {"method": "r²SCAN", "program": "dft", "energy_above_hull_meV_per_atom": 0, "magnetic_order": "none"}, "notes_on_the_results": {"notes": ["Relaxing moves the nearest atoms: 10 Si by 0.03 to 0.15 Å inwards.", "A learned potential (PET-OMat) gave DFT its first guess, and found no other low minimum by pushing the atoms around this vacancy."]}, "run_times": {"this_property": ["The learned potential PET-OMat, relaxations of a supercell with a vacancy (71 atoms, 1 defect position): 25 s on 16 vCPUs (AMD EPYC).", "r²SCAN relaxation in a fixed cell, 2 runs (18 k-points, 4 steps): 87 s (71 atoms) and 1.8 min (72 atoms) on 16 vCPUs (AMD EPYC).", "r²SCAN single point, 4 runs (71 atoms): from 36 s (18 k-points) to 3.1 min (18 k-points, spin-polarised) on 16 vCPUs (AMD EPYC), summing to 7.5 min.", "r²SCAN single point, 2 runs (9 atoms): 3 s (144 k-points) and 13 s (1,440 k-points) on 4 vCPUs (AMD EPYC).", "Together these used 3.0 vCPU-hours.", "Its runs, timed or not, include those on the perfect crystal, but not any shared ones behind its element's energy."]}}